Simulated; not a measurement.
{"material": "amorphous As₄₂Ge₁₃Te₂₅Se₂₀", "nominal_atomic_percent": {"As": 42.0, "Ge": 13.0, "Se": 20.0, "Te": 25.0}, "how_its_cells_were_made": "A learned potential (a NEP) cooled 6 melts of about 100 atoms (starting temperature 1200 K) at 0.7 K/ps, under 0.3 GPa, and another, PET-MAD, annealed them. VASP, in r²SCAN+rVV10 without spin, then relaxed each glass's atoms and volume at 0 K. The melts were cooled under a load, which was chosen to bring six trial glasses near their measured densities. So fast a quench leaves more disorder than a real glass has, and the composition may really crystallise or unmix.", "cells": 6, "density": {"method": "The volume that VASP's r²SCAN+rVV10 gave after the learned potential's quench.", "known_error": "It was about 4% under the measured density in 32 chalcogenide glasses and films.", "g_per_cm3": 4.93}, "thermal_conductivity": {"method": "Calculated by the harmonic theory of Allen and Feldman, in r²SCAN+rVV10 without spin, by our plane-wave PAW DFT code. That relaxed each cell's atoms again at its volume, to 0.003 eV/Å, and found its force constants by perturbation theory, at 300 eV and Γ. They were interpolated to 4×4×4 wavevectors, with the long-ranged forces of the Born charges. Those forces are left out in cells 2, 4 and 6, where the filled and empty levels at that k-point, which may be a defect's, lie within 0.5 eV, and the levels there are smeared by 0.05 eV. A mode's diffusivity sums its couplings to the others by the heat flux, and we gave that sum's delta function a Gaussian's standard deviation of 0.36 to 0.39 meV, which is four spacings of the lower half of the modes. The modes have Bose–Einstein statistics, and the structure is frozen at every temperature. Anharmonicity, the long free paths of sound waves, any electrons' heat and a film's interfaces are left out.", "known_error": "It usually reads low, and it failed its check on changes. For about 35 chalcogenide glasses and films at room temperature, it gave a median of about 0.75 of the measured value, and 0.6 to 1.15 for eight in ten. Most bulk selenides read about 0.7, as did Ge₂Sb₂Te₅, the best-measured film, while one laboratory's films and two Te-rich glasses mostly read high. It followed the changes among bulk Ge–Ga–Se glasses, but among like tellurides it did worse than assuming none. Other temperatures are unchecked, and many such glasses soften or crystallise below 600 K.", "numerical_tests": "In tests on about ten chalcogenide cells, another k-point moved the value at 300 K by up to 4%, and the recommended 500 eV by about 1% at most. Leaving out the Born charges' forces lowered it by 2 to 6%. VASP's force constants, with our own sum, gave 7% more in one cell. Twice the atoms moved GeSe₂'s by −1 ± 3%.", "at_300_k_w_per_m_k": 0.144, "its_standard_error_over_the_cells": 0.003, "by_cell_at_300_k_w_per_m_k": {"1": 0.152, "2": 0.135, "3": 0.15, "4": 0.136, "5": 0.147, "6": 0.145}, "thermal_diffusivity_at_300_k_mm2_per_s": 0.109, "by_temperature_w_per_m_k": {"100 K": 0.133, "150 K": 0.139, "200 K": 0.142, "250 K": 0.143, "300 K": 0.144, "400 K": 0.145, "500 K": 0.145, "600 K": 0.145}}, "minimum_thermal_conductivity": {"method": "Cahill and Pohl's formula, for comparison, with the speeds of sound from Voigt's averages of VASP's r²SCAN+rVV10 elastic constants. For those a learned potential proposed how the ions follow a strain.", "known_error": "It reads high. For about 35 chalcogenides, the value at 300 K was a median 1.3 times the measured one, and 1.1 to 2.1 for eight in ten. Such cells' Young's moduli average about 14% under the measured ones, so the speeds are probably a little low.", "longitudinal_and_transverse_speeds_km_per_s": [2.4, 1.31], "at_300_k_w_per_m_k": 0.29, "at_high_temperature_w_per_m_k": 0.29}, "thermodynamics": {"method": "Our harmonic sums over the same r²SCAN+rVV10 modes of our DFT code, at constant volume.", "known_error": "They weren't checked against measurements. They leave out anharmonicity, expansion, the glass transition and the configurational entropy.", "heat_capacity_j_per_g_k": {"100 K": 0.201, "150 K": 0.237, "200 K": 0.255, "250 K": 0.264, "300 K": 0.269, "400 K": 0.274, "500 K": 0.277, "600 K": 0.278}, "vibrational_entropy_at_300_k_j_per_k_and_mole_of_atoms": 42.1, "zero_point_energy_mev_per_atom": 25.2}, "vibrations": {"method": "Our sums over the same harmonic r²SCAN+rVV10 modes and Allen–Feldman diffusivities of our DFT code, with the cells pooled. A participation ratio is 1 where all atoms share a mode's energy equally.", "known_error": "They weren't checked against measurements. In four cells of various glasses, VASP's wavenumbers agreed within about 5 cm⁻¹ (root mean square). So small a cell describes the lowest band poorly, and overstates a localised mode's participation ratio.", "columns": ["per cent of the modes", "their mean diffusivity in mm²/s", "per cent of the conductivity at 300 K", "their mean participation ratio at Γ", "per cent of the infrared intensity at Γ, by the Born charges of cells 1, 3 and 5"], "by_wavenumber_per_cm": {"0 to 20": [2.3, 0.473, 10.4, 0.29, 0.5], "20 to 40": [9.1, 0.289, 25.2, 0.39, 2.4], "40 to 60": [11.4, 0.216, 23.6, 0.44, 3.4], "60 to 80": [11.5, 0.16, 17.6, 0.45, 4.4], "80 to 100": [10.5, 0.109, 10.8, 0.43, 6.3], "100 to 120": [7.0, 0.065, 4.3, 0.33, 4.9], "120 to 140": [3.8, 0.032, 1.1, 0.19, 3.1], "140 to 160": [3.1, 0.015, 0.4, 0.11, 4.6], "160 to 180": [4.7, 0.02, 0.8, 0.12, 9.2], "180 to 200": [6.5, 0.019, 1.1, 0.12, 8.2], "200 to 220": [7.8, 0.019, 1.3, 0.14, 7.9], "220 to 240": [8.6, 0.019, 1.4, 0.14, 15.0], "240 to 260": [7.2, 0.02, 1.3, 0.12, 16.7], "260 to 280": [4.3, 0.01, 0.4, 0.07, 8.5], "280 to 300": [1.8, 0.005, 0.1, 0.05, 2.2], "300 to 320": [0.3, 0.004, 0.0, 0.04, 2.6]}}, "dielectric_response": {"method": "Perturbation theory in r²SCAN+rVV10 by our DFT code, on one shifted k-point, with the ions' part from the harmonic modes at Γ. One soft mode can dominate that part in a cell, so these are medians over cells 1, 3 and 5.", "known_error": "These weren't checked against measurements, and defect levels in a quenched cell's gap can inflate them. In 99 chalcogenide cells the electronic constant was a median 6% above that of a method in VASP, and the static one 9%. In cells 1, 3 and 5, the program warned that the k-points may be too few for this response.", "electronic_dielectric_constant": 12.5, "static_dielectric_constant": 18.5, "mean_born_charges_e": {"As": 0.56, "Ge": 2.17, "Se": -1.67, "Te": -0.83}}, "run_times": ["r²SCAN+rVV10 relaxation, perturbation theory with a field and Allen–Feldman sums in our DFT code, 3 runs (100 atoms): 1,020 to 1,309 s each on 16 vCPUs (AMD EPYC).", "r²SCAN+rVV10 relaxation, perturbation theory and Allen–Feldman sums in our DFT code, 3 runs (100 atoms): 975 to 1,118 s each on 16 vCPUs (AMD EPYC)."]}